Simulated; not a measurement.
{"formula": "Pd7Cu2Au3", "space_group": "Fmmm", "property": "optical response and colour of a metal", "method": {"name": "r²SCAN", "program": "dft", "known_error": "In our tests on 21 metals, its reflectance near 633 nm missed the measured one by 4 percentage points in the median, but by 19 to 28 in copper, TiN and AuAl₂, and in an earlier test by 38 in VN."}, "notes": ["The spectrum is that of independent particles, without local fields or spin–orbit coupling. The free electrons' damping isn't calculated, but taken as 0.1 eV. The transitions between bands are smeared by 0.1 eV, and their lifetimes, which would smooth peaks and dips, are left out.", "A reflectance is a flat surface's at normal incidence, and the colour is that of its mirror reflection in daylight. They and ε are means over polarisations. The film is free-standing and has that mean ε, and the sunlight is AM1.5G. The sphere is far smaller than the wavelength, and a value for a range is a mean over photon energy.", "r²SCAN puts the filled d bands of Au too high, so any transitions from them begin too low, in a true metal by some tenths of an eV.", "The lowest plasmon is taken as the first energy at which ε₁ rises through zero with an ε₂ under 2, or under 5 if that zero is sharp. The strongest peak of energy loss can lie far higher. Over 8 eV ε₁ often grazes zero, so the plasmon can be many eV wide, and another zero could have counted. Its energy hasn't been tested against measurement."], "values": {"unscreened_plasma_energy_of_free_electrons_eV": 4.94, "least_unscreened_plasma_energy_over_polarisations_eV": 4.53, "polarisation_of_plasmon_and_onset": "along a", "lowest_plasmon_eV": 22.85, "interband_onset_eV": null, "reflectance_percent": {"450 nm": 56, "550 nm": 62, "633 nm": 66, "650 nm": 66}, "permittivity_at_633_nm": {"ε1": -11, "ε2": 17}, "interband_ε2": {"0.5 eV": 71, "0.75 eV": 44, "1 eV": 34, "1.25 eV": 28, "1.5 eV": 23, "2 eV": 16, "3 eV": 10, "5 eV": 5.0}, "plasmonic_quality_−ε1/ε2_at_633_nm": 0.62, "colour_CIELAB": {"L*": 83, "a*": 1, "b*": 6, "C*": 6}, "sunlight_absorbed_by_an_opaque_piece_percent": 31, "daylight_through_a_10_nm_film_percent": 28, "width_of_hyperbolic_range_eV": 0.0, "absorption_of_a_small_sphere_in_water_um2_per_um3": {"400 to 700 nm": 20, "700 to 1350 nm": 4.2}, "mean_interband_ε2_from_800_to_2500_nm": 37}, "structure": {"cell": {"a": 5.494, "b": 7.981, "c": 16.474}, "sites": [["Pd", "4a", 0, 0, 0], ["Pd", "8f", 0.25, 0.25, 0.25], ["Pd", "16j", 0.25, 0.25, 0.0852], ["Cu", "8i", 0, 0, 0.3338], ["Au", "4b", 0, 0, 0.5], ["Au", "8i", 0, 0, 0.1695]], "relaxed_in": "r²SCAN", "starting_structure": "a calculated one from the Alexandria database"}, "ground_state": {"method": "r²SCAN", "program": "dft", "energy_above_hull_meV_per_atom": 11, "magnetic_order": "none"}, "notes_on_the_results": {"notes": ["The free electrons' plasma energy is 4.94 eV (5.2 along a, 4.5 along b and 5.1 along c). The plasmon is given for light polarised along a, where the crystal conducts best. That polarisation's ε₁ first rises through zero at 7.12 eV, but with an ε₂ of 2.9 that is too damped to count as a plasmon. With such a loss a zero counts only if its width is under a fifth of its energy, and this one's width is 4.46 eV. The lowest zero that is sharp, or has little loss, is the plasmon at 22.85 eV.", "For light polarised along a, the ε₂ of the transitions between bands is already over 1 at 0.3 eV, the lowest energy that is looked at, so no onset is given. A clear window, in which it stays under 1 just above the plasmon, is looked for only where the plasmon lies under 5 eV.", "The absorption of a small sphere of it in water has no strong, clear peak between 0.5 and 5 eV, but rises to 94 μm² per μm³ by 5 eV. The sphere's plasmon needs ε₁ near −3.5 and a small ε₂.", "From 7.04 eV to 7.28 eV, ε₁ is negative for one polarisation and positive for another. But to count as hyperbolic it has to be larger in size than ε₂ in both, and no such range is 0.05 eV wide. Within that stretch it comes nearest at 7.12 eV, where ε is 0.01 + 2.9i along a, −0.14 + 2.9i along b and 0.14 + 2.8i along c."]}, "run_times": {"this_property": ["r²SCAN single point with independent-particle optics (12 atoms, 320 k-points, 80-point k-mesh for the optics, 203 bands, k·p interpolation between the k-points): 3.9 min on 4 vCPUs (AMD EPYC)."]}}